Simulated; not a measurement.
{"formula": "Rh6IrCu", "space_group": "P4/mmm", "property": "plasma frequency and Fermi velocity", "method": {"name": "r²SCAN", "program": "The DFT code and BoltzTraP2 26.3.1", "known_error": "In our tests on 28 metals, its plasma frequencies missed the measured ones by 13% in the median and were mostly too high, most of all in the magnets Fe and FeSn, at 1.7 and 2.6 times the measured."}, "notes": ["BoltzTraP2 interpolated the bands from 2916 irreducible k-points. The sums over the Fermi surface are at 300 K, without spin–orbit coupling. The plasma frequency is Drude's, unscreened. All electrons are taken to have one mean free path λ, which isn't calculated. Correlations that make electrons heavier are left out."], "values": {"plasma_frequency_eV": 5.64, "rms_fermi_velocity_1e5_m_per_s": 3.55, "resistivity_times_mean_free_path_1e-16_ohm_m2": 6.16, "lowest_plasma_frequency_eV": 4.92, "highest_plasma_frequency_eV": 5.96, "resistivity_times_mean_free_path_along_best_axis_1e-16_ohm_m2": 5.62, "resistivity_times_mean_free_path_along_worst_axis_1e-16_ohm_m2": 7.67}, "structure": {"cell": {"a": 3.792, "c": 7.548}, "sites": [["Rh", "1a", 0, 0, 0], ["Rh", "1b", 0, 0, 0.5], ["Rh", "4i", 0, 0.5, 0.2498], ["Ir", "1c", 0.5, 0.5, 0], ["Cu", "1d", 0.5, 0.5, 0.5]], "relaxed_in": "r²SCAN", "starting_structure": "a calculated one from the Alexandria database"}, "ground_state": {"method": "r²SCAN", "program": "dft", "energy_above_hull_meV_per_atom": 31, "magnetic_order": "none"}, "notes_on_the_results": {"notes": ["The plasma frequency is 5.96 eV in the ab plane and 4.92 along c, with a root mean square of 5.64. On their own k-mesh, these sums have 1.31 states per eV and atom at the Fermi level.", "The resistivity times λ is 5.62 × 10⁻¹⁶ Ω m² in the ab plane and 7.67 along c, with a harmonic mean of 6.16."]}, "run_times": {"this_property": ["r²SCAN single point with band energies, 2 runs (8 atoms, 432 k-points): 12 s (bands at 75 k-points) and 25 s (bands at 175 k-points) on 4 vCPUs.", "r²SCAN single point with band energies, 10 runs (8 atoms, 432 k-points): from 11 s to 18 s (both of those: bands at 972 k-points) on 16 vCPUs, summing to 2.3 min.", "BoltzTraP2, band interpolation and Boltzmann transport, 5 runs (8 atoms, 12 bands): from 6 s (75 irreducible k-points) to 72 s (2,916 irreducible k-points) on 4 vCPUs (AMD EPYC), summing to 1.8 min.", "Together these used 46 vCPU-minutes."]}}